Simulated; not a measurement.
{"formula": "Rb3HgZn2F9", "space_group": "P-3m1", "property": "refractive index and optical absorption", "method": {"name": "r²SCAN by independent particles, moved to HSE06's gap, without excitons, local fields, phonons or spin–orbit coupling", "program": "dft", "known_error": "In our tests on 54 crystals with direct gaps over 1.2 eV, it missed the refractive index measured below the gap by 3% on average, while Abbe numbers were about a quarter too high, and absorption near the edge was often only half the measured."}, "notes": ["If p, d or f levels of Hg form a band edge, spin–orbit coupling mixes them, which can brighten a weak or forbidden transition, though not one that parity forbids, and can shrink the spread between polarisations.", "The onsets rest on HSE06's gap, which is too narrow in such halides, and leave out excitons, which lower a real edge and so take back part of that error. In our tests on five, that gap lay from 1.5 eV under the measured edge of absorption to 0.3 above it.", "Coordinates of k are in the reciprocal axes of the conventional cell.", "The remaining notes are on the crystal's structure and ground state.", "The gap of a halide in r²SCAN is typically 25 to 35% too narrow, by our tests."], "caution": "Some of these results are doubtful; see the notes after them.", "values": {"refractive_index_at_long_wavelengths": 1.55, "electronic_permittivity": 2.42, "refractive_index_at_589_nm": 1.57, "birefringence_at_long_wavelengths": 0.003, "birefringence_at_589_nm": 0.003, "abbe_number": 56, "onset_of_direct_absorption_at_1_per_μm_eV": 5.26, "onset_above_band_gap_eV": 1.02, "onset_of_direct_absorption_at_10_per_μm_eV": 6.21, "direct_absorption_at_589_nm_per_μm": 0, "efficiency_of_an_ideal_solar_cell_0.5_μm_thick_by_direct_absorption_percent": 0.0}, "structure": {"cell": {"a": 5.98, "c": 7.387}, "sites": [["Rb", "1a", 0, 0, 0], ["Rb", "2d", "1/3", "2/3", 0.3326], ["Hg", "1b", 0, 0, 0.5], ["Zn", "2d", "1/3", "2/3", 0.8488], ["F", "3e", 0.5, 0, 0], ["F", "6i", 0.1768, 0.8232, 0.685]], "relaxed_in": "r²SCAN", "starting_structure": "a calculated one from the Alexandria database"}, "ground_state": {"method": "r²SCAN", "program": "dft", "energy_above_hull_meV_per_atom": 2, "magnetic_order": "none"}, "notes_on_the_results": {"notes": ["Every transition is moved up by 1.50 eV, which makes the least direct gap 4.59 eV, as in HSE06. The band gap in HSE06 is 4.24 eV, and without phonons nothing is absorbed between the two.", "The transition across r²SCAN's least direct gap, at a point near k = (0.06, 0, 0.15), is weak: its Kane energy 2|p|²/m is 0.03 eV, as a mean over polarisations (0.04 across c and 0.00 along c). The first transition at that point whose mean Kane energy is 1 eV or more lies 1.69 eV higher.", "Direct absorption that is under 1 per μm, but can still matter in a thick piece, begins at the least direct gap of 4.59 eV.", "Some polarisation reaches 1 per μm at 5.18 eV, and at 5.43 eV all of them do, a spread of 0.24 eV. By axis, it is first reached at 5.18 eV across c and 5.43 eV along c.", "Up to 12 eV, the mean ε₂, smoothed by 0.1 eV, has peaks of 2.1 at 6.6 eV and 1.7 at 9.6 eV.", "Spin–orbit coupling, which is left out, narrows the least direct gap by 0.06 eV, and may move the onsets by as much."]}, "run_times": {"this_property": ["HSE06 single point with band energies (15 atoms, 48 k-points, bands at 3 k-points): 33 s on 16 vCPUs (Intel Xeon).", "r²SCAN single point with independent-particle optics (15 atoms, 100 k-points, 115 bands, k·p interpolation between the k-points): 66 s on 4 vCPUs (Intel Xeon).", "r²SCAN single point with independent-particle optics (15 atoms, 100 k-points, 1 k-point for the optics, 25 empty bands): 20 s on 4 vCPUs (Intel Xeon).", "Together these used 15 vCPU-minutes."]}}